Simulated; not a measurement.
{"conductor": "TiN (rock salt)", "boundary": "Σ51 (117)[1-10] symmetric tilt boundary", "disorientation_deg": 22.8, "series": ["The resistance of grain boundaries in TiN (rock salt): symmetric tilt about [1-10]", "The resistance of the Σ51 (117)[1-10] symmetric tilt boundary in cubic conductors"], "method": "Landauer transmission at zero bias between two semi-infinite perfect crystals, from plane-wave PAW DFT in our DFT code, in r²SCAN, PBEsol and LAK (the meta-GGA of Lebeda, Aschebrock and Kümmel), all on one structure. The junction's potential comes from a slab of 163 atoms, with about 15 Å or more of each crystal, k-points that span 57 Å or more, Fermi–Dirac occupations at 300 K and no search for lower electronic states. Each crystal's potential comes from a bulk run of its own. The plane waves fade out smoothly around 510 eV in r²SCAN, 480 eV in PBEsol and 570 eV in LAK. The conductance per area, G, is averaged over the electrons' energies at 300 K, with the atoms at rest, and is summed over 381 inequivalent k-points in r²SCAN, on a fixed mesh of 38×38. With G₁ and G₂ the perfect crystals' ballistic conductances, the specific resistance is 1/G − (1/G₁ + 1/G₂)/2, a formula that takes the arriving electrons' directions to be randomised. 1 fΩ m² is 10⁻¹⁵ Ω m². In r²SCAN, PBEsol and LAK we left out the program's second self-consistent run, at 300 K and on refined k-points.", "structure_found_by": "The clean boundary is flat, ordered and at 0 K. 426 trials on interatomic potentials, ranked by the learned potential PET-MAD, proposed its forms, at the crystal's own composition. r²SCAN relaxed the best in a periodic bicrystal, whose boundaries are about 13 Å apart, and this is the lowest that ended soundly, or the simplest that ties with it. It was then set between two perfect crystals at r²SCAN's lattice, which were held at the offset of that bicrystal's grains, and r²SCAN relaxed the 19 Å between them again, in a slab with about 7 Å or more of each.", "tests": "On 15 ordered grain boundaries in 11 conductors, 25 Å of each crystal in the slab changed the resistance by at most 0.5%. Relaxing a region about 10 Å thicker around each of those boundaries changed its resistance by at most 2%. As a second code, SIESTA with TBtrans repeated 200 of our smaller ordered boundaries in PBEsol, on the same structures and by the same formula. Of those, 95 had a guest, and 183 were drawn at random. It gave no result on 2 more. Our DFT code's whole resistance differed from SIESTA's by a median 1.3%, and by at most 20%.", "lab_check": "We found no usable measurement of the resistance of a boundary or fault in such a compound. On elemental metals' clean boundaries this method missed its lab check, as in earlier studies, since real polycrystals resisted up to several times as much.", "doubts": ["Some of these results are doubtful; see the notes after them."], "results": {"r²SCAN": {"specific_resistance_fOhm_m2": 1.82, "conductance_per_fOhm_m2": 0.3724, "perfect_crystal's_ballistic_conductance_per_fOhm_m2": 1.16, "percent_of_channels_reflected": 67.9, "change_in_the_resistance_on_every_other_k_point_percent": 0.4}, "PBEsol": {"specific_resistance_fOhm_m2": 1.83, "conductance_per_fOhm_m2": 0.3717, "perfect_crystal's_ballistic_conductance_per_fOhm_m2": 1.16, "percent_of_channels_reflected": 67.9, "program's_estimate_of_the_k_sum's_error_in_the_conductance_percent": 0.8}, "LAK": {"specific_resistance_fOhm_m2": 1.82, "conductance_per_fOhm_m2": 0.3738, "perfect_crystal's_ballistic_conductance_per_fOhm_m2": 1.16, "percent_of_channels_reflected": 67.9, "change_in_the_resistance_on_every_other_k_point_percent": 0.4}}, "range_across_methods_as_percent_of_their_mean": 0.5, "resistivity_that_one_such_boundary_across_a_line_every_10_nm_would_add_uOhm_cm": {"r²SCAN": 18.2, "PBEsol": 18.3, "LAK": 18.2}, "copper_calculated_likewise": {"boundary": "Σ5 (210)[001] symmetric tilt boundary", "specific_resistance_fOhm_m2": {"r²SCAN": 0.142, "PBEsol": 0.14, "LAK": 0.146}, "this_boundary's_over_that": {"r²SCAN": 13, "PBEsol": 13, "LAK": 12}}, "the_boundary": {"about": "In r²SCAN, for the clean boundary in the periodic bicrystal. A bond joins unlike atoms within 2.64 Å. An atom is disturbed if its neighbours lie, as a root mean square, over a tenth of the shortest bond from their places in either grain.", "lattice_constants_A": [4.232, 4.232, 4.232], "energy_J_m2": 2.409, "excess_volume_A3_per_A2": 1.14, "repeat's_area_A2": 32.0, "the_boundary's_plane_is": "no mirror or glide plane", "disturbed_atoms_per_nm2": 50.0, "net_bonds_missing_per_nm2": 18.8, "shortest_distances_A": {"bicrystal": {"N–N": 2.81, "N–Ti": 1.86, "Ti–Ti": 2.84}, "bulk": {"N–N": 2.99, "N–Ti": 2.12, "Ti–Ti": 2.99}}}, "its_electrons": {"method": "r²SCAN", "percent_reflected_at_0.15_eV_below_the_Fermi_level_at_it_and_0.15_eV_above": [70, 68, 67], "least_and_most_Bader_charge_e": {"between_the_crystals": {"Ti": [1.55, 1.94], "N": [-1.88, -1.57]}, "in_the_lower_crystal": {"N": -1.83, "Ti": 1.83}}}, "structure": {"repeat_in_the_plane_A": [[2.9926, 0.0, 0.0], [1.4963, 10.6857, 0.0]], "lower_crystal": {"fills_the_heights_below_A": 3.37, "vectors_A": [[-2.9926, 0.0, 0.0], [1.4963, -10.6857, 0.0], [0.0, 2.9333, 0.5926]], "atoms_A": [["Ti", 2.993, 4.593, 6.481], ["N", 2.993, 7.108, 9.148]]}, "atoms_between_A": [["Ti", 1.496, 0.605, 3.535], ["N", 2.993, 2.081, 3.799], ["Ti", 1.496, 3.548, 4.106], ["N", 2.993, 5.014, 4.402], ["Ti", 1.496, 6.485, 4.697], ["N", 2.993, 7.943, 5.015], ["Ti", 1.496, 9.413, 5.28], ["N", 1.496, 0.189, 5.604], ["Ti", 2.993, 1.663, 5.866], ["N", 1.496, 3.128, 6.172], ["Ti", 2.993, 4.598, 6.46], ["N", 1.496, 6.065, 6.766], ["Ti", 2.993, 7.521, 7.106], ["N", 1.496, 8.992, 7.377], ["Ti", 2.993, 10.448, 7.661], ["N", 2.993, 1.241, 7.939], ["Ti", 1.496, 2.713, 8.26], ["N", 2.993, 4.18, 8.553], ["Ti", 1.496, 5.652, 8.823], ["N", 2.993, 7.114, 9.174], ["Ti", 1.496, 8.59, 9.469], ["N", 2.993, 10.016, 9.779], ["Ti", 2.993, 0.817, 9.989], ["N", 1.496, 2.322, 10.249], ["Ti", 2.993, 3.841, 10.573], ["N", 1.496, 5.231, 10.968], ["Ti", 2.993, 6.701, 11.126], ["N", 1.496, 8.095, 11.64], ["Ti", 2.993, 9.554, 11.888], ["N", 2.993, 0.381, 12.074], ["Ti", 1.496, 1.755, 12.212], ["N", 1.496, 1.81, 14.066], ["Ti", 2.993, 0.374, 14.217], ["N", 2.993, 9.547, 14.28], ["Ti", 1.496, 8.129, 14.785], ["N", 2.993, 6.67, 14.966], ["Ti", 1.496, 5.271, 15.46], ["N", 2.993, 3.829, 15.684], ["Ti", 1.496, 2.384, 15.883], ["N", 2.993, 0.852, 16.24], ["Ti", 2.993, 10.054, 16.475], ["N", 1.496, 8.585, 16.76], ["Ti", 2.993, 7.147, 17.107], ["N", 1.496, 5.67, 17.401], ["Ti", 2.993, 4.191, 17.768], ["N", 1.496, 2.742, 18.019], ["Ti", 2.993, 1.27, 18.281], ["N", 2.993, 10.488, 18.571], ["Ti", 1.496, 9.019, 18.842], ["N", 2.993, 7.562, 19.182], ["Ti", 1.496, 6.094, 19.467], ["N", 2.993, 4.628, 19.804], ["Ti", 1.496, 3.16, 20.097], ["N", 2.993, 1.683, 20.358], ["Ti", 1.496, 0.217, 20.677], ["N", 1.496, 9.44, 20.932], ["Ti", 2.993, 7.992, 21.26], ["N", 1.496, 6.513, 21.545], ["Ti", 2.993, 5.046, 21.845], ["N", 1.496, 3.58, 22.163], ["Ti", 2.993, 2.102, 22.425]], "upper_crystal": {"fills_the_heights_above_A": 22.585, "vectors_A": [[2.9926, 0.0, 0.0], [-1.4963, 10.6857, 0.0], [0.0, -2.9333, 0.5926]], "atoms_A": [["Ti", 1.496, 6.092, 19.474], ["N", 1.496, 3.578, 22.14]]}}, "notes_on_the_results": {"doubts": ["In the transmission's longer slab r²SCAN leaves a force of 0.15 eV/Å on a relaxed atom."]}, "run_times": ["r²SCAN relaxation between two leads, in our DFT code (109 atoms): 109 s on 32 vCPUs (AMD EPYC).", "r²SCAN transmission in our DFT code (163 atoms): 1,244 s on 32 vCPUs (AMD EPYC).", "PBEsol transmission in our DFT code (163 atoms): 1,291 s on 32 vCPUs (Intel Xeon).", "LAK transmission in our DFT code (163 atoms): 1,040 s on 32 vCPUs (AMD EPYC)."]}